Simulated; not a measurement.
{"formula": "Ti5Cr", "space_group": "Cmmm", "property": "altermagnetism and spin splitting", "method": {"name": "r²SCAN", "program": "dft", "known_error": "Its classing of a given order agreed with a second analysis for all 137 antiferromagnets in our tests, so it is as sure as the calculated order and structure."}, "notes": ["These values belong to the calculated collinear order, which may well not be the real one, and another order would have others.", "The remaining notes are on the crystal's structure and ground state.", "r²SCAN puts the magnetic metals Cr, Fe and Co too low in energy beside many of their compounds, so one that has been made can seem unstable, most of all where that element is among its competing phases.", "r²SCAN can give a metal moments that are too large, or that the real one lacks, and can choose the wrong order."], "structure": {"cell": {"a": 4.59, "b": 13.758, "c": 3.234}, "sites": [["Ti", "2a", 0, 0, 0], ["Ti", "4i", 0, 0.3367, 0], ["Ti", "4j", 0, 0.1655, 0.5], ["Cr", "2c", 0.5, 0, 0.5]], "relaxed_in": "r²SCAN", "starting_structure": "a calculated one from the Alexandria database"}, "values": {"is_altermagnet": false, "largest_spin_moment_within_a_sphere_μB": 3.18}, "ground_state": {"method": "r²SCAN", "program": "dft", "energy_above_hull_meV_per_atom": 56, "magnetic_order": "antiferromagnetic"}, "notes_on_the_results": {"notes": ["In the calculated order, spins are opposed in all of the Cr–Ti3 pairs at 3.23 Å and in all of the Cr–Cr pairs at 3.23 Å. An element's sites are numbered as they come in the structure. The real crystal's pattern can be another.", "It isn't an altermagnet, since a translation takes one spin's atoms to the other's, which makes the two spins' bands the same at every k-point. None of the orders that were searched is one."]}}